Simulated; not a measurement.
{"formula": "RhPt3Sn", "space_group": "Cmcm", "property": "Mössbauer parameters", "of": {"nucleus": "119Sn"}, "method": {"name": "r²SCAN", "program": "dft", "known_error": "In our tests its isomer shifts missed 27 measured ones by 0.12 mm/s on average, and its splittings were typically a quarter off, and too large for tin(II)."}, "notes": ["The parameters are for atoms at rest. Velocities are for the γ ray of 23.87 keV. The splitting has the sign of eQVzz, for the excited level's tabulated quadrupole moment Q of −132 mb (Stone, IAEA, INDC(NDS)-0833, 2021).", "The hyperfine field rests on the calculated magnetic order, leaves out its orbital and dipolar parts, and isn't given as a value. At Sb in Pd₂MnSb it was 15% too large (Phys. Rev. C 13, OSTI 7362589).", "The isomer shift is against CaSnO₃ or SnO₂, from the density at the nucleus by a straight line that is fitted to the measured shifts of 27 sites. How well it ranks similar crystals hasn't been tested.", "Spin–orbit coupling is left out, which can move the gradients at and beside Pt and Sn. In our tests it moved some heavy elements' by next to nothing, and Bi's in Bi₂Se₃ by over half.", "The gradients are those of the magnetic state, whose order, uneven filling of the orbitals or slight distortion can give a site a gradient or an asymmetry that the structure's symmetry forbids.", "The remaining notes are on the crystal's structure and ground state.", "The magnetic orders were compared without spin–orbit coupling, which is strong on Rh, and can change which is lowest."], "caution": "The crystal's structure or ground state is in some doubt; see the notes after the results.", "structure": {"cell": {"a": 3.993, "b": 19.868, "c": 3.98}, "sites": [["Rh", "4c", 0, 0.1506, 0.25], ["Pt", "4c", 0, 0.5518, 0.25], ["Pt", "4c", 0, 0.7494, 0.25], ["Pt", "4c", 0, 0.9507, 0.25], ["Sn", "4c", 0, 0.3517, 0.25]], "relaxed_in": "r²SCAN", "starting_structure": "a calculated one from the Alexandria database"}, "values": {"sites": {"Sn": {"isomer_shift_mm_per_s": 1.15, "quadrupole_splitting_mm_per_s": 0.11, "Vzz_1e21_V_per_m2": -1.21, "asymmetry": 0.8, "Vzz_axis": "along c", "contact_hyperfine_field_T": null}}}, "ground_state": {"method": "r²SCAN", "program": "dft", "energy_above_hull_meV_per_atom": 70, "magnetic_order": "ferromagnetic"}, "notes_on_the_results": {"notes": ["At Sn the calculation gives a contact hyperfine field of −2.9 T, counted as positive along the crystal's net spin moment.", "By Löwdin's projections, Sn's valence shell holds 1.32 s and 2.69 p electrons, of which the p orbital along the axis of Vzz holds 0.88 electrons, and the two across it 0.90 each on average. These counts move charge from anions to cations, so they compare only between sites with like neighbours, and to about 0.03 electron. In our tests an imbalance of under 0.2 electron followed the gradient poorly. In a few test crystals an s electron was worth about +3.6 mm/s of shift, and a p electron −0.4.", "The remaining notes are on the crystal's structure and ground state.", "DFT often gives a metal weak moments that the real one lacks, so this one's may not be real.", "Spin–orbit coupling takes the ground state's largest spin moment from 0.36 to 0.23 μB."]}, "run_times": {"this_property": ["r²SCAN single point with electric field gradients, 2 runs (10 atoms, spin-polarised): 75 s (1,152 k-points) and 1.9 min (2,520 k-points) on 16 vCPUs.", "r²SCAN single point (10 atoms, 560 k-points, spin-polarised): 55 s on 16 vCPUs (Intel Xeon).", "Together these used 66 vCPU-minutes."]}}